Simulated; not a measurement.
{"formula": "Cs3CeY2S6", "space_group": "C2/m", "property": "magnetic ground state among collinear orders", "method": {"name": "r²SCAN+rVV10", "program": "dft", "known_error": "On compounds of Ce, Yb and the actinides in our tests, it told rightly whether a magnet has a net moment or is an antiferromagnet in 29 of 41, and gave moments to 30 of 43 that have no magnetic order. Its competing phases and elements may have used any of our builds. Put on one zero, their energies agreed within 0.13 meV per atom in nine of ten, but about one magnetic run in fifty ended in another state."}, "notes": ["The moments are spins alone, and a site's is that within a sphere whose radius is about 0.4 of its atom's shortest bond.", "r²SCAN leaves the 4f electron of trivalent Ce at the Fermi level, which can make an insulator a metal. A partly filled 4f shell has several states in r²SCAN, and a calculation can end in one that is up to 0.1 eV per atom above the lowest.", "Beside the open 4f shell of trivalent Ce, Eu or Yb, the gap in r²SCAN+rVV10 usually opens at the 4f levels, and was 4 to 8 times too narrow in our tests on five oxides.", "The moment on Ce is the spin alone, without the orbital moment, which opposes the spin and is usually larger."], "caution": "Some of these results are doubtful; see the notes after them.", "structure": {"cell": {"a": 7.149, "b": 12.382, "c": 8.37, "beta": 106.55}, "sites": [["Cs", "2a", 0, 0, 0], ["Cs", "4g", 0, 0.3353, 0], ["Ce", "2d", 0, 0.5, 0.5], ["Y", "4h", 0, 0.1668, 0.5], ["S", "4i", 0.2184, 0, 0.684], ["S", "8j", 0.2332, 0.3285, 0.6848]], "relaxed_in": "r²SCAN+rVV10", "starting_structure": "a calculated one from the Alexandria database"}, "values": {"magnetic_order": "ferromagnetic", "kind_of_order_is_decided_in_this_method": false, "net_moment_μB_per_formula_unit": 1.0, "magnetisation_T": 0.033, "site_moments_μB": {"Ce": 0.99}, "list_of_orders": [{"order": "parallel spins", "energy_meV_per_magnetic_atom": 0}, {"order": "spins opposed in none of the Ce–Ce pairs at 7.15 Å and all at 8.37 Å", "energy_meV_per_magnetic_atom": 0.0}, {"order": "spins opposed in 2/3 of the Ce–Ce pairs at 7.15 Å and none at 8.37 Å", "energy_meV_per_magnetic_atom": 0.3}, {"order": "spins opposed in 2/3 of the Ce–Ce pairs at 7.15 Å and all at 8.37 Å", "energy_meV_per_magnetic_atom": 0.3}]}, "ground_state": {"method": "r²SCAN+rVV10", "program": "dft", "energy_above_hull_meV_per_atom": 6}, "notes_on_the_results": {"notes": ["By their coarse meshes of k-points, the list's energies can be several meV off.", "The magnetic order is undecided, since the lowest states are too close to rank with confidence. One of them has opposed spins and no net moment, and the values are for another. The spins lie 7.1 Å or more apart and hardly couple, so they would be paramagnetic at all but the lowest temperatures.", "No state is clearly lower than this one, of those found from seven collinear starts. The list's distances and energies, per Ce, are from rougher runs with fewer k-points, on the structure relaxed from parallel spins. With the full k-points, and relaxed only where that promised a gain, the best other state lies 0.3 meV per Ce lower. That is so slight that parallel spins are shown by convention. The list leaves out the state without moments, which lies at +650."]}}